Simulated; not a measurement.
{"formula": "V4SiSb2", "space_group": "I4/mcm", "property": "altermagnetism and spin splitting", "method": {"name": "r²SCAN", "program": "dft", "known_error": "Its classing of a given order agreed with a second analysis for all 137 antiferromagnets in our tests, and r²SCAN overstated the largest splitting by 40% in the one metal that we set against photoemission (Yang et al., arXiv:2405.12575)."}, "notes": ["A mean splitting is over a k-mesh with points where symmetry allows no splitting, which in our tests made it typically 5% too low, and can hide most of a small one.", "The search can miss an order that alternates from cell to cell, which would be no altermagnet. In our tests on 166 altermagnets that such a search had put below all other sorts of order, a missed one cut that lead by over 25% in a quarter of them, and lay below the altermagnet in two.", "The remaining notes are on the crystal's structure and ground state.", "r²SCAN can give a metal moments that are too large, or that the real one lacks, and can choose the wrong order."], "values": {"is_altermagnet": true, "largest_spin_moment_within_a_sphere_μB": 1.49, "wave_type": "g", "mean_splitting_in_the_top_1_eV_of_filled_states_eV": 0.016, "mean_splitting_in_the_bottom_1_eV_of_empty_states_eV": 0.016, "largest_splitting_in_those_filled_states_eV": 0.168, "largest_spin_polarisation_of_a_current_percent": 0, "is_clearly_below_other_sorts_of_order": null, "best_other_order_less_best_altermagnet_meV_per_magnetic_atom": 89}, "structure": {"cell": {"a": 10.024, "c": 4.718}, "sites": [["V", "16k", 0.0801, 0.2062, 0], ["Si", "4a", 0, 0, 0.25], ["Sb", "8h", 0.1483, 0.6483, 0]], "relaxed_in": "r²SCAN", "starting_structure": "a calculated one from the Materials Project"}, "ground_state": {"method": "r²SCAN", "program": "dft", "energy_above_hull_meV_per_atom": 8, "magnetic_order": "antiferromagnetic"}, "notes_on_the_results": {"notes": ["In the calculated order, spins are opposed in all of the V–V pairs at 2.85 Å and in all at 2.96 Å. The real crystal's pattern can be another.", "It is an altermagnet, of g-wave type. No translation or inversion takes one spin's atoms to the other's, but a twofold rotation does. So the two spins' bands are split, with a sign that changes across four surfaces through Γ. Of the orders that were searched, the best that isn't an altermagnet lies 89 meV per V higher.", "The splittings leave out spin–orbit coupling, and are between each band and the same band of the other spin at its k-point. The largest splitting found in the top 1 eV of the filled states is 0.17 eV, between −0.05 and +0.11 eV from the Fermi level, at a point near k = (0.71, 0.14, 0). Bands are paired in order of energy, which understates a splitting where they cross. By its symmetry, a current is unpolarised in every direction. Here k is in the reciprocal axes of the conventional cell."]}}